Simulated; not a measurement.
{"material": "amorphous Si₇₀P₂₁Ca₉ oxide", "family": "silicate glasses and oxynitrides", "design": {"base": "Si", "second": "Ca", "second_percent": 9, "third": "P", "third_percent": 21, "fourth": null, "fourth_percent": 0, "nitrogen": 0}, "nominal_atomic_percent": {"Ca": 2.99, "O": 66.83, "P": 6.97, "Si": 23.22}, "method": "One cell of this glass, which learned potentials quenched from the melt and DFT then relaxed. One cell's values scatter about the glass's. Springs kept the hot anions from pairing. So fast a quench leaves more disorder than a real glass has, and the composition may really crystallise or unmix. VASP then calculated the cells in r²SCAN+rVV10 at one k-point, without spin. A cell counts as relaxed if no force is over 0.15 eV/Å. A learned potential proposes how the ions follow a strain or a field, and directions in which it slides are pinned. That can leave one cell's modulus a fifth too high. The moduli are Voigt's averages, an upper bound. Neighbours are counted within 1.32 times the cation's usual distance to its three nearest anions, and their means are over the cations. The mean bond length averages each kind of bond's median. The formation energy is from the elements' crystals and molecules, whose runs had their own cutoff and k-meshes, with no correction. The electrons' responses are plain r²SCAN's. The spectrum is of independent electrons on a finer mesh, with the empty bands raised by HSE06's shift. Tauc's line is fitted where α is 30,000 to 200,000 per cm, and no gap is given where it ends well below the cells' lowest transitions. The index is at 633 nm, from ε∞ in a finite field, with that spectrum's dispersion.", "check_against_measurements": {"summary": "Against measurements on dense films and bulk glasses of oxides and oxynitrides, this method's mean error, and its root-mean-square error in a change, were: density 1% low and 5% (45 cases); Young's modulus 18% low and 21% (29 cases); index 1% high and 3% (34 cases); dielectric constant κ 3% low and 37% (76 cases); Tauc gap 13% low and 23% (31 cases, and 1 with no value). Over amorphous materials of all sorts, they were 1% high and 2% for 50 bond lengths, and 1% high and 13% for 53 coordination numbers. No formation energy or thermal conductivity was compared.", "properties": {"density": {"bar": "met", "least_change_taken_as_resolved": "12%"}, "Young's modulus": {"bar": "missed, with an error in a change of 21% (23% among films), against a bar of 11% and 64% for predicting no change", "least_change_taken_as_resolved": "26%"}, "refractive index": {"bar": "missed, with an error in a change of 4.1% among films, against a bar of 3.5% and 19% for predicting no change", "least_change_taken_as_resolved": "7%"}, "dielectric constant κ": {"bar": "missed, with an error in a change of 37% (45% among films), against a bar of 15% and 90% for predicting no change", "least_change_taken_as_resolved": "57%"}, "Tauc gap": {"bar": "missed, with an error in a change of 23%, against a bar of 9% and 39% for predicting no change", "least_change_taken_as_resolved": "26%"}, "mean bond length": {"bar": "missed, with an error in a change of 2.7% among films, against a bar of 2% and 22% for predicting no change", "least_change_taken_as_resolved": "4%"}, "mean coordination number": {"bar": "missed, with an error in a change of 13% (15% among films), against a bar of 10% and 69% for predicting no change", "least_change_taken_as_resolved": "17%"}}}, "atoms_in_the_cell": {"Ca": 3, "O": 64, "P": 6, "Si": 23}, "density_g_per_cm3": 2.378, "mean_coordination": 4.156, "mean_bond_length_angstrom": 1.689, "formation_energy_ev_per_atom": -2.89, "failures": ["It gave no elastic constants. They came out unstable, which this method's noise can cause."], "structure_from_the_learned_potential": {"cubic_cell_side_angstrom": 11.136, "positions_angstrom": {"Ca": [[9.889, 10.505, 3.409], [9.787, 8.664, 9.322], [1.643, 8.186, 3.677]], "O": [[5.668, 1.633, 7.245], [2.342, 4.189, 10.601], [10.764, 8.598, 4.617], [1.6, 9.186, 0.146], [5.391, 2.985, 9.477], [10.704, 7.789, 7.097], [0.868, 10.85, 8.598], [9.945, 0.984, 5.058], [1.456, 3.126, 2.257], [8.3, 2.04, 0.099], [10.046, 1.247, 9.417], [2.694, 6.815, 10.703], [8.735, 4.557, 3.645], [10.684, 1.368, 2.394], [8.713, 6.609, 9.444], [9.038, 5.626, 0.627], [2.289, 4.019, 6.315], [6.3, 4.1, 4.629], [6.564, 5.23, 2.275], [0.744, 7.45, 1.712], [9.911, 6.122, 5.326], [5.683, 8.468, 9.937], [0.271, 4.792, 3.592], [0.348, 5.545, 11.016], [5.52, 10.498, 8.459], [10.352, 3.563, 1.31], [2.312, 5.928, 4.329], [7.618, 7.594, 0.356], [7.817, 2.467, 8.631], [4.949, 10.607, 5.853], [4.394, 5.527, 5.979], [4.83, 4.094, 0.621], [5.163, 6.854, 0.823], [8.452, 8.307, 5.992], [5.911, 8.503, 5.026], [6.875, 6.277, 5.933], [0.574, 9.832, 2.288], [3.692, 1.752, 5.652], [0.997, 7.785, 9.049], [10.243, 3.479, 5.519], [2.36, 5.404, 1.82], [6.848, 5.356, 10.714], [7.627, 0.248, 1.918], [6.323, 8.258, 7.594], [8.07, 9.19, 3.151], [2.986, 3.607, 3.929], [10.276, 8.938, 0.337], [9.727, 3.798, 9.932], [7.809, 9.586, 9.131], [6.26, 4.143, 7.281], [3.044, 9.271, 9.252], [5.806, 1.641, 0.634], [3.438, 1.924, 10.873], [3.645, 9.186, 4.201], [5.732, 10.499, 3.547], [1.891, 9.148, 6.947], [2.032, 6.556, 6.843], [1.125, 2.023, 5.029], [5.998, 9.376, 1.301], [3.208, 0.303, 7.654], [11.016, 1.819, 7.135], [1.479, 2.234, 9.045], [0.825, 1.963, 0.272], [7.279, 2.741, 2.509]], "P": [[6.371, 9.341, 8.768], [0.4, 8.824, 1.163], [10.812, 2.03, 5.62], [4.975, 9.68, 4.618], [8.088, 6.318, 10.75], [0.249, 2.427, 1.666]], "Si": [[1.932, 5.553, 0.271], [6.298, 2.792, 8.16], [4.872, 2.659, 10.96], [4.445, 0.754, 6.711], [0.295, 1.239, 8.589], [10.211, 4.623, 0.102], [5.78, 5.354, 0.881], [1.154, 7.765, 7.416], [2.569, 2.804, 5.256], [10.086, 4.774, 4.481], [2.16, 8.226, 10.13], [7.222, 4.147, 3.291], [6.053, 8.129, 0.33], [5.921, 4.98, 5.946], [9.931, 7.724, 5.624], [2.78, 5.512, 5.836], [1.873, 4.61, 3.17], [6.919, 7.861, 6.145], [6.936, 10.014, 2.487], [2.038, 2.619, 10.505], [7.277, 1.679, 1.297], [2.322, 10.205, 8.122], [8.931, 2.371, 9.793]]}}, "structure_relaxed_by_dft": {"cubic_cell_side_angstrom": 11.133, "positions_angstrom": {"Ca": [[9.889, 10.496, 3.396], [9.787, 8.678, 9.315], [1.655, 8.195, 3.667]], "O": [[5.675, 1.629, 7.229], [2.334, 4.184, 10.594], [10.773, 8.592, 4.611], [1.608, 9.183, 0.148], [5.387, 2.962, 9.476], [10.702, 7.809, 7.099], [0.87, 10.838, 8.599], [9.944, 0.967, 5.05], [1.445, 3.113, 2.266], [8.296, 2.044, 0.1], [10.038, 1.242, 9.409], [2.703, 6.81, 10.695], [8.721, 4.577, 3.662], [10.668, 1.369, 2.382], [8.716, 6.627, 9.454], [9.038, 5.633, 0.628], [2.271, 4.006, 6.305], [6.285, 4.101, 4.629], [6.559, 5.226, 2.269], [0.741, 7.458, 1.71], [9.924, 6.116, 5.349], [5.686, 8.462, 9.928], [0.264, 4.784, 3.592], [0.347, 5.555, 11.007], [5.524, 10.513, 8.484], [10.353, 3.574, 1.316], [2.301, 5.925, 4.329], [7.609, 7.593, 0.37], [7.817, 2.465, 8.622], [4.945, 10.6, 5.847], [4.382, 5.523, 5.984], [4.822, 4.097, 0.609], [5.152, 6.857, 0.822], [8.453, 8.304, 5.984], [5.909, 8.501, 5.027], [6.863, 6.277, 5.947], [0.578, 9.836, 2.278], [3.687, 1.745, 5.639], [0.998, 7.789, 9.051], [10.24, 3.459, 5.51], [2.357, 5.398, 1.816], [6.854, 5.364, 10.713], [7.633, 0.245, 1.919], [6.322, 8.286, 7.588], [8.078, 9.172, 3.143], [2.983, 3.606, 3.92], [10.285, 8.94, 0.326], [9.724, 3.799, 9.931], [7.807, 9.581, 9.141], [6.245, 4.142, 7.288], [3.053, 9.269, 9.25], [5.805, 1.647, 0.653], [3.428, 1.914, 10.883], [3.659, 9.189, 4.182], [5.751, 10.495, 3.557], [1.904, 9.14, 6.946], [2.023, 6.544, 6.852], [1.118, 2.009, 5.016], [5.995, 9.38, 1.302], [3.209, 0.304, 7.646], [11.018, 1.797, 7.121], [1.474, 2.227, 9.036], [0.809, 1.973, 0.269], [7.298, 2.74, 2.52]], "P": [[6.37, 9.35, 8.773], [0.405, 8.829, 1.157], [10.807, 2.014, 5.611], [4.984, 9.678, 4.616], [8.09, 6.329, 10.756], [0.24, 2.429, 1.663]], "Si": [[1.932, 5.552, 0.264], [6.294, 2.786, 8.158], [4.865, 2.65, 10.963], [4.447, 0.754, 6.703], [0.29, 1.231, 8.581], [10.209, 4.629, 0.102], [5.773, 5.355, 0.874], [1.153, 7.763, 7.417], [2.561, 2.794, 5.241], [10.081, 4.77, 4.49], [2.17, 8.224, 10.127], [7.216, 4.149, 3.296], [6.044, 8.131, 0.331], [5.911, 4.978, 5.951], [9.935, 7.722, 5.624], [2.769, 5.504, 5.838], [1.864, 4.606, 3.166], [6.919, 7.861, 6.147], [6.944, 10.007, 2.486], [2.033, 2.611, 10.499], [7.281, 1.681, 1.305], [2.328, 10.202, 8.122], [8.927, 2.371, 9.789]]}}, "run_times": ["melt and quench on the learned potential PET-MAD-S 1.6 (with VASP's single points, to correct its pressure), 6 runs (96 to 103 atoms): 6,326 to 9,126 s each on 4 vCPUs (AMD EPYC).", "r²SCAN+rVV10 relaxation in VASP, 6 runs (96 to 103 atoms): 228 to 824 s each on 16 vCPUs (AMD EPYC, Intel Xeon).", "r²SCAN response to a field in VASP, 4 runs (96 to 103 atoms): 1,224 to 2,839 s each on 16 vCPUs (AMD EPYC).", "r²SCAN response to a field in VASP (again, by damped steps, as the Born charges had missed their sum rule), 4 runs (96 to 103 atoms): 1,812 to 2,414 s each on 16 vCPUs (AMD EPYC).", "r²SCAN+rVV10 force constants in VASP, 4 runs (96 to 103 atoms): 394 to 751 s each on 16 vCPUs (AMD EPYC).", "r²SCAN+rVV10 elastic constants in VASP, 5 runs (96 to 103 atoms): 846 to 1,414 s each on 16 vCPUs (AMD EPYC).", "HSE06 levels in VASP, 4 runs (96 to 103 atoms): 159 to 360 s each on 16 vCPUs (AMD EPYC, Intel Xeon).", "r²SCAN optical spectrum in VASP, 4 runs (96 to 103 atoms): 516 to 1,106 s each on 16 vCPUs (AMD EPYC).", "r²SCAN+rVV10 elastic constants in VASP, with no result: 1,118 s on 16 vCPUs (AMD EPYC)."]}